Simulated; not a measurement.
{"formula": "LiSn2As2", "space_group": "R-3m", "property": "the elastic constants, and the bulk, shear and Young's moduli, in HSE06+D3", "method": {"name": "small strains in HSE06, starting from the crystal as relaxed in HSE06+D3", "program": "dft", "run_in": "HSE06+D3", "in_general": "The crystal is relaxed in HSE06, with D3 dispersion if its ground state is in HSE06+D3 or has layers, chains or molecules, and strained slightly along each independent direction, in its magnetic order. Each cell's atoms are relaxed on a coarse k-mesh, and r²SCAN's change of stress on a fine one corrects for that, except in magnetic, correlated or nearly gapless insulators. The moduli are Hill's means at 0 K. The DFT code relaxes the crystal and each strained cell's atoms, and gives the stresses. Our own scripts combine them and fit the constants.", "caveats": ["Those differ slightly, which adds to the error of any difference between the runs, and can by itself fail a check.", "The real crystal has Sn in place of some of this Li. This is the ideal LiSn₂As₂."]}, "caution": "Some of these results are doubtful; see the notes after them.", "structure": {"cell": {"a": 3.92, "c": 24.517}, "sites": [["Li", "3a", 0, 0, 0], ["Sn", "6c", 0, 0, 0.2144], ["As", "6c", 0, 0, 0.3955]], "relaxed_in": "HSE06+D3", "starting_structure": "a calculated one, made by putting other elements into a structure from the Materials Project or the Crystallography Open Database and relaxing it with the learned potential PET-OMat"}, "values": {"bulk_modulus_in_HSE06+D3_in_GPa": 47, "shear_modulus_in_HSE06+D3_in_GPa": null, "Young's_modulus_in_HSE06+D3_in_GPa": null}, "notes_on_the_results": {"notes": ["There are no reliable elastic constants in HSE06+D3. The stiffness against some strain depends too strongly on the k-mesh. With 196 k-points on the coarse mesh in place of 100, the bulk and shear moduli are 47.4 and 24.2 GPa, and single strains' stiffnesses move by up to 61%.", "A linear fit to the stresses all the same gives, in GPa, C₁₁ = 102, C₁₂ = 48.8, C₁₃ = 25.6, C₃₃ = 53.9, C₄₄ = 16.2, C₁₄ = 9.4 (atoms relaxed under strains of about 2%, x along a and y in the plane of a and b). Hill's mean of those gives a bulk modulus of 47.3 GPa and a shear modulus of 19.7 GPa. These numbers may be far off, and don't count as results.", "Of them, the bulk modulus does hold on both meshes."], "on_the_method": {"caveats": ["There are no reliable elastic constants in HSE06+D3. The stiffness against some strain depends too strongly on the k-mesh. With 196 k-points on the coarse mesh in place of 100, the bulk and shear moduli are 47.4 and 24.2 GPa, and single strains' stiffnesses move by up to 61%."]}}, "run_times": {"this_calculation": ["r²SCAN+rVV10 relaxation in a fixed cell for the elastic constants, 5 runs (5 atoms, 17×17×17 k-mesh): from 82 s (5 steps) to 3.9 min (6 steps) on 16 vCPUs, summing to 14 min.", "HSE06+D3 relaxation in a fixed cell for the elastic constants, 4 runs (5 atoms, 100 k-points): from 3.0 min to 6.0 min (both of those: 5 steps) on 16 vCPUs, summing to 15 min.", "r²SCAN+rVV10 single point for the elastic constants, 8 runs (5 atoms): from 6 s (100 k-points) to 8 s (196 k-points) on 4 vCPUs (AMD EPYC), summing to 59 s.", "r²SCAN+rVV10 single point for the elastic constants, 4 runs (5 atoms, 17×17×17 k-mesh): 25 to 53 s each on 16 vCPUs, summing to 2.5 min.", "HSE06+D3 single point for the elastic constants, 4 runs (5 atoms, 196 k-points): 47 to 92 s each on 16 vCPUs, summing to 4.0 min.", "Together these used 9.6 vCPU-hours."]}}